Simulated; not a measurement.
{"formula": "TlAlSe2", "space_group": "I4/mcm", "property": "refractive index and optical absorption", "method": {"name": "r²SCAN+rVV10 by independent particles, moved to HSE06's gap, without excitons, local fields, phonons or spin–orbit coupling", "program": "dft", "known_error": "In our tests on 54 crystals with direct gaps over 1.2 eV, it missed the refractive index measured below the gap by 3% on average, while Abbe numbers were about a quarter too high, and absorption near the edge was often only half the measured."}, "notes": ["If p, d or f levels of Tl form a band edge, spin–orbit coupling mixes them, which can brighten a weak or forbidden transition, though not one that parity forbids, and can shrink the spread between polarisations.", "The onsets share the error of HSE06's gap. In our tests on 56 compounds of Tl, Pb or Bi, HSE06 without spin–orbit coupling missed the measured gap by 0.5 eV on average, and was usually too wide.", "Coordinates of k are in the reciprocal axes of the conventional cell.", "The remaining notes are on the crystal's structure and ground state.", "The measured crystal that matches it was made under high pressure, and may be only metastable at normal pressure.", "Without spin–orbit coupling, a narrow gap in r²SCAN+rVV10 of a compound of Sb, Te, Hg or Tl can be too wide as well as too narrow.", "With spin–orbit coupling a gap in r²SCAN+rVV10 is usually too narrow, so it needn't be nearer the real one than the gap without."], "caution": "Some of these results are doubtful; see the notes after them.", "values": {"refractive_index_at_long_wavelengths": 2.78, "electronic_permittivity": 7.73, "refractive_index_at_589_nm": 3.13, "refractive_index_at_589_nm_by_polarisation": {"across c": 3.1, "along c": 3.18}, "birefringence_at_long_wavelengths": 0.111, "birefringence_at_589_nm": 0.083, "abbe_number": null, "onset_of_direct_absorption_at_1_per_μm_eV": 1.87, "onset_above_band_gap_eV": 0.88, "onset_of_direct_absorption_at_10_per_μm_eV": 2.82, "direct_absorption_at_589_nm_per_μm": 2.1, "efficiency_of_an_ideal_solar_cell_0.5_μm_thick_by_direct_absorption_percent": 12.2}, "structure": {"cell": {"a": 8.073, "c": 6.348}, "sites": [["Tl", "4a", 0, 0, 0.25], ["Al", "4b", 0, 0.5, 0.25], ["Se", "8h", 0.1593, 0.6593, 0]], "relaxed_in": "r²SCAN+rVV10", "starting_structure": "a calculated one from the Materials Project"}, "ground_state": {"method": "r²SCAN+rVV10", "program": "dft", "energy_above_hull_meV_per_atom": 0, "magnetic_order": "none"}, "notes_on_the_results": {"notes": ["Every transition is moved up by 0.18 eV, which makes the least direct gap 1.02 eV, as in HSE06. The band gap in HSE06 is 0.98 eV, and without phonons nothing is absorbed between the two.", "The transition across r²SCAN+rVV10's least direct gap, at the zone-boundary point k = (1, 0, 0), is forbidden or nearly so: its Kane energy 2|p|²/m is under 0.01 eV. The first transition at that point whose mean Kane energy is 1 eV or more lies 1.53 eV higher.", "Direct absorption that is under 1 per μm, but can still matter in a thick piece, begins at the least direct gap of 1.02 eV.", "Some polarisation reaches 1 per μm at 1.78 eV, and at 2.42 eV all of them do, a spread of 0.64 eV. By axis, it is first reached at 1.78 eV across c and 2.42 eV along c.", "Up to 8 eV, the mean ε₂, smoothed, has peaks of 12 at 4.3 eV and 12 at 5.2 eV.", "Light of 589 nm lies above the direct gap, so the index there is the real part of a complex one, which we haven't tested and which can change fast with the wavelength. The mean index rises by 0.2266 from 656 to 486 nm, for an Abbe number of 9.4, which doesn't count, since the crystal absorbs at or near those wavelengths.", "Sunlight (AM1.5G) offers 49.1 mA/cm² above the band gap of 0.98 eV, of which a film 500 nm thick on a mirror, with no reflection at its front, absorbs 19.8. With only the radiative loss of a perfect absorber with that gap, a film's efficiency would be 12.2%.", "Spin–orbit coupling, which is left out, narrows the least direct gap by 0.19 eV, and may move the onsets by as much. The absorption at 589 nm could then be much stronger."]}, "run_times": {"this_property": ["HSE06 single point with band energies (8 atoms, 5×5×5 k-mesh, bands at 3 k-points): 28 s on 16 vCPUs (AMD EPYC).", "r²SCAN+rVV10 single point with independent-particle optics, 2 runs (8 atoms, 192 k-points): 14 s (1 k-point for the optics, 13 empty bands) and 2.4 min (38 empty bands) on 4 vCPUs (AMD EPYC).", "Together these used 18 vCPU-minutes."]}}